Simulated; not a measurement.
{"formula": "Nb14S5", "space_group": "Pnma", "property": "vacancy", "of": {"defect": "S vacancy", "site": ["S", "4c", 0.2892, 0.25, 0.0799], "charge": 0}, "method": {"name": "r²SCAN supercell, relaxed in a fixed cell", "program": "dft", "known_error": "In 25 pure metals the vacancy's energy was 0.3 eV from the measured one on average and up to 1.1 eV off; no alloy or metallic compound was checked, and of magnetic compounds only two oxides, whose O vacancies were 0.3 and 0.9 eV too high."}, "notes": ["It is in a supercell of 228 atoms that repeats every 10.2 Å.", "In the compound the chemical potential of S is at most its element's, and wherever it is lower, the vacancy costs less by as much.", "An element's sites are numbered in the order in which the structure lists them."], "structure": {"cell": {"a": 18.58, "b": 3.39, "c": 19.852}, "sites": [["Nb", "4c", 0.0079, 0.25, 0.2265], ["Nb", "4c", 0.102, 0.25, 0.3645], ["Nb", "4c", 0.1188, 0.25, 0.8333], ["Nb", "4c", 0.1385, 0.25, 0.5201], ["Nb", "4c", 0.1705, 0.25, 0.1516], ["Nb", "4c", 0.201, 0.25, 0.6779], ["Nb", "4c", 0.2553, 0.25, 0.2963], ["Nb", "4c", 0.2813, 0.25, 0.9195], ["Nb", "4c", 0.2986, 0.25, 0.5346], ["Nb", "4c", 0.3597, 0.25, 0.758], ["Nb", "4c", 0.43, 0.25, 0.1211], ["Nb", "4c", 0.4488, 0.25, 0.6155], ["Nb", "4c", 0.4502, 0.25, 0.4486], ["Nb", "4c", 0.4668, 0.25, 0.9558], ["S", "4c", 0.0966, 0.25, 0.034], ["S", "4c", 0.2892, 0.25, 0.0799], ["S", "4c", 0.3223, 0.25, 0.411], ["S", "4c", 0.3786, 0.25, 0.2386], ["S", "4c", 0.4857, 0.25, 0.8224]], "relaxed_in": "r²SCAN", "starting_structure": "a measured one from the Crystallography Open Database"}, "values": {"formation_energy_with_its_atom_put_in_its_element_eV": 3.13, "the_same_with_no_atom_moved_eV": 3.47, "element_as": "orthorhombic S₈ (space group Fddd)", "change_of_net_moment_muB": 0.0}, "ground_state": {"method": "r²SCAN", "program": "dft", "energy_above_hull_meV_per_atom": 0, "magnetic_order": "none"}, "notes_on_the_results": {"notes": ["Of the sites that DFT relaxed, the cheapest is S2.", "Relaxing moves the nearest atoms: 8 Nb by between 0.13 Å inwards and 0.04 Å outwards.", "A learned potential (PET-OMat) gave DFT its first guesses, and found no other low minimum by pushing the atoms around this vacancy. Also relaxed: S1, 0.19 eV higher (its largest move is Nb's 0.07 Å); S4, 0.55 eV higher (its largest move is Nb's 0.14 Å); S3, 0.80 eV higher (its largest move is Nb's 0.15 Å); S5, 0.87 eV higher. That comparison is only on the relaxation's coarser k-points."]}, "run_times": {"this_property": ["Choice of a supercell: 2 s on 16 vCPUs (AMD EPYC).", "The learned potential PET-OMat, relaxations of a supercell with a vacancy (227 atoms, 5 defect positions): 2.2 min on 16 vCPUs (Intel Xeon).", "r²SCAN relaxation in a fixed cell, 6 runs (4 k-points): from 5.4 min (228 atoms, 5 steps) to 7.0 min (227 atoms, 5 steps) on 16 vCPUs (AMD EPYC), summing to 37 min.", "r²SCAN single point, 17 runs: from 34 s (76 atoms, 12 k-points) to 10 min (227 atoms, 4 k-points, spin-polarised) on 16 vCPUs (AMD EPYC), summing to 1.7 h.", "r²SCAN single point (227 atoms, 54 k-points): 17 min on 32 vCPUs (Intel Xeon).", "Together these used 47 vCPU-hours.", "Its runs, timed or not, include those on the perfect crystal, but not any shared ones behind its element's energy."]}}